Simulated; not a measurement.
{"formula": "BaAu2Al4", "space_group": "Pnma", "property": "plasma frequency and Fermi velocity", "method": {"name": "r²SCAN", "program": "The DFT code and BoltzTraP2 26.3.1", "known_error": "In our tests on 28 metals, its plasma frequencies missed the measured ones by 13% in the median and were mostly too high, most of all in the magnets Fe and FeSn, at 1.7 and 2.6 times the measured."}, "notes": ["BoltzTraP2 interpolated the bands from 477 irreducible k-points. The sums over the Fermi surface are at 300 K, without spin–orbit coupling. The plasma frequency is Drude's, unscreened. All electrons are taken to have one mean free path λ, which isn't calculated. Correlations that make electrons heavier are left out."], "structure": {"cell": {"a": 17.766, "b": 4.32, "c": 7.627}, "sites": [["Ba", "4c", 0.112, 0.25, 0.0069], ["Au", "4c", 0.2359, 0.25, 0.5332], ["Au", "4c", 0.4608, 0.25, 0.8316], ["Al", "4c", 0.0953, 0.25, 0.492], ["Al", "4c", 0.2997, 0.25, 0.2172], ["Al", "4c", 0.3075, 0.25, 0.8392], ["Al", "4c", 0.4567, 0.25, 0.1956]], "relaxed_in": "r²SCAN", "starting_structure": "a calculated one from the Alexandria database"}, "values": {"plasma_frequency_eV": 3.47, "rms_fermi_velocity_1e5_m_per_s": 5.61, "resistivity_times_mean_free_path_1e-16_ohm_m2": 25.5, "lowest_plasma_frequency_eV": 2.13, "highest_plasma_frequency_eV": 5.16, "resistivity_times_mean_free_path_along_best_axis_1e-16_ohm_m2": 12.1, "resistivity_times_mean_free_path_along_worst_axis_1e-16_ohm_m2": 62.1}, "ground_state": {"method": "r²SCAN", "program": "dft", "energy_above_hull_meV_per_atom": 0, "magnetic_order": "none"}, "notes_on_the_results": {"notes": ["The plasma frequency is 5.16 eV along b, 2.24 along a and 2.13 along c, with a root mean square of 3.47. On their own k-mesh, these sums have 0.31 states per eV and atom at the Fermi level.", "The resistivity times λ is 12.1 × 10⁻¹⁶ Ω m² along b, 54.2 along a and 62.1 along c, with a harmonic mean of 25.5."]}, "run_times": {"this_property": ["r²SCAN single point with band energies, 7 runs (28 atoms, 100 k-points): from 15 s (bands at 36 k-points) to 2.2 min (bands at 320 k-points) on 16 vCPUs, summing to 8.5 min.", "BoltzTraP2, band interpolation and Boltzmann transport, 4 runs (28 atoms, 12 bands): from 4 s (36 irreducible k-points) to 5 s (78 irreducible k-points) on 4 vCPUs (Intel Xeon), summing to 17 s.", "Together these used 2.3 vCPU-hours."]}}